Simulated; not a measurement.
{"material": "Cu₂As on SiGe(001)", "family": "metallic compounds on silicon and germanium", "design": {"semiconductor": "SiGe", "face": "(001)", "contact": "Cu2As"}, "name": "Cu₂As on SiGe(001)", "semiconductor": "SiGe", "semiconductor_face": "(001)", "contact": "Cu2As", "contact_structure": "relaxed from COD 1527863", "contact_space_group": "P4/nmm", "spin": "none, so any magnetic order is left out", "terminating_element": null, "segregated_element": null, "method": "Periodic cells of alternating semiconductor and contact, each with two interfaces and its own orientation of the contact, which takes the strain. The learned potential PET-MAD chose each cell's endings and arrangement. Our DFT code then relaxed all but the semiconductor's middle in r²SCAN (PAW, 480 eV). A barrier joins r²SCAN's Fermi level to the bulk's HSE06 band edges through the electrostatic potential in that middle, with spin–orbit coupling in the valence edge. It and the interface energy are means of the cell's two interfaces. The interface energy is against the bulk semiconductor and the strained contact, whose strain energy is the learned potential's, at the chemical potentials given, which are in the middle of any range that is left free, and against the pure element for any added atoms. That with no reservoir has each cell at the potentials that favour it least, of those that the two crystals allow. A relaxation has settled once its forces are under 0.12 eV/Å and the next step promises under 0.03 eV, or once they are under 0.35 eV/Å and two steps have gained under 0.03 eV.", "check_against_measurements": {"summary": "This method failed its comparison with measurements on such contacts. Against published barriers of 12 compound contacts on Si and Ge, half of them sputtered nitrides and most with one reading, it was 0.30 eV off (root mean square). The difference between two contacts was 0.36 eV off, which is worse than the 0.26 eV of predicting none, and had the right sign in only 7 of 18 pairs that differ by 0.2 eV or more. Three of the nitrides, including the worst miss, had an amorphous layer at the interface, which the calculation lacks, but it fails without them too. SiGe and interface energies are unchecked. So these values are this method's, and aren't known to be a real contact's.", "properties": {}}, "notes": ["arsenic's chemical potential is against its layers as r²SCAN relaxed them, which lie much further apart than in grey arsenic", "every interface is clean and at 0 K; the search lets the outer 3 to 4 Å of each crystal mix, which for a reactive metal can take up most or all of the contact, as that may be only 11 Å thick", "the search is short and can miss the lowest arrangement, and the barriers have no image lowering or band bending", "the k-mesh is shifted to leave out the zone's centre, so states at a band's very edge aren't sampled; a negative barrier means that the Fermi level lies in the band, and its size is rough", "VASP supplied the band edges' small steps from the k-mesh to the true extrema, and the spin–orbit shift", "SiGe is an ordered crystal, which stands for the alloy with equal parts"], "electron_barrier_eV": 0.39, "hole_barrier_eV": 0.65, "hse06_band_gap_eV": 1.03, "interface_energy_J_per_m2": 0.09, "interface_energy_with_no_reservoir_J_per_m2": 0.09, "values_are": "means over the cells", "cells_without_a_result": 0, "barrier_standard_error_eV": 0.1, "barrier_standard_error_is": "from the 0.14 eV by which such a contact's cells usually scatter", "chemical_potentials_against_the_elements_eV": {"Si": 0.01, "Ge": 0.01, "Cu": 0.01, "As": 0.01}, "cells": [{"contact_face": "(001)", "contact_strains_percent": [3.7, 3.7], "area_angstrom2": 61.5, "formula": "As24Cu40Ge36Si40", "electron_barrier_eV": 0.35, "hole_barrier_eV": 0.68, "interface_energy_J_per_m2": 0.05, "k_mesh": [4, 4, 1], "largest_force_eV_per_angstrom": 0.065, "relaxation_settled": true, "thickest_mixed_layer_angstrom": 0.0, "contact_atoms": 64, "contact_atoms_over_3.6_angstrom_from_the_semiconductors": 56, "structure_from_the_learned_potential": {"lattice_angstrom": [[7.841, 0.0, 0.0], [0.0, 7.841, 0.0], [1.976, 1.958, 42.366]], "species": ["Cu", "Cu", "Cu", "Cu", "As", "As", "As", "As", "Cu", "Cu", "Cu", "Cu", "As", "As", "As", "As", "Si", "Si", "Si", "Si", "Ge", "Ge", "Ge", "Ge", "Si", "Si", "Si", "Si", "Ge", "Ge", "Ge", "Ge", "Si", "Si", "Si", "Si", "Ge", "Ge", "Ge", "Ge", "Si", "Si", "Si", "Si", "Ge", "Ge", "Ge", "Ge", "Si", "Si", "Si", "Si", "Ge", "Ge", "Ge", "Ge", "Si", "Si", "Si", "Si", "Ge", "Ge", "Ge", "Ge", "Si", "Si", "Si", "Si", "Ge", "Ge", "Ge", "Ge", "Si", "Si", "Si", "Si", "Ge", "Ge", "Ge", "Ge", "Si", "Si", "Si", "Si", "Ge", "Ge", "Ge", "Ge", "Si", "Si", "Si", "Si", "As", "As", "As", "As", "Cu", "Cu", "Cu", "Cu", "As", "As", "As", "As", "Cu", "Cu", "Cu", "Cu", "Cu", "Cu", "Cu", "Cu", "Cu", "Cu", "Cu", "Cu", "As", "As", "As", "As", "Cu", "Cu", "Cu", "Cu", "Cu", "Cu", "Cu", "Cu", "As", "As", "As", "As", "Cu", "Cu", "Cu", "Cu", "Cu", "Cu", "Cu", "Cu"], "cartesian_positions_angstrom": [[5.86, 3.925, -15.991], [1.917, 3.929, -15.989], [1.926, 7.845, -15.989], [5.844, 7.849, -15.989], [3.918, 1.962, -16.055], [3.915, 5.885, -16.055], [7.838, 5.883, -16.054], [7.836, 1.965, -16.055], [1.966, 1.967, -14.497], [5.884, 5.887, -14.496], [5.884, 1.967, -14.493], [1.966, 5.888, -14.493], [5.882, 7.848, -13.202], [1.962, 7.85, -13.202], [1.962, 3.927, -13.202], [5.882, 3.929, -13.202], [7.843, 7.849, -11.807], [7.843, 3.928, -11.807], [3.923, 3.929, -11.806], [3.923, 7.849, -11.808], [7.842, 5.888, -10.418], [3.921, 5.888, -10.418], [3.922, 1.966, -10.418], [7.842, 1.967, -10.418], [1.961, 5.887, -9.031], [1.96, 1.967, -9.031], [5.881, 5.886, -9.032], [5.881, 1.967, -9.031], [5.882, 3.926, -7.635], [1.961, 3.926, -7.635], [1.961, 7.847, -7.635], [5.882, 7.846, -7.635], [3.921, 3.921, -6.244], [3.921, 0.001, -6.244], [0.0, 3.921, -6.243], [0.0, 0.001, -6.244], [3.921, 5.881, -4.852], [3.921, 1.96, -4.852], [0.0, 5.881, -4.852], [0.0, 1.96, -4.852], [5.881, 1.96, -3.465], [5.881, 5.881, -3.465], [1.96, 1.96, -3.465], [1.96, 5.881, -3.465], [5.881, 3.921, -2.079], [5.881, 0.0, -2.079], [1.96, 3.921, -2.079], [1.96, 0.0, -2.079], [0.0, 0.0, -0.693], [0.0, 3.921, -0.693], [3.921, 0.0, -0.693], [3.921, 3.921, -0.693], [0.0, 1.96, 0.693], [0.0, 5.881, 0.693], [3.921, 1.96, 0.693], [3.921, 5.881, 0.693], [1.96, 5.881, 2.079], [1.96, 1.96, 2.079], [5.881, 5.881, 2.079], [5.881, 1.96, 2.079], [1.96, 0.0, 3.465], [1.96, 3.921, 3.465], [5.881, 0.0, 3.465], [5.881, 3.921, 3.465], [3.921, 3.921, 4.852], [3.921, 0.0, 4.852], [7.841, 3.921, 4.852], [7.841, 0.0, 4.852], [3.92, 5.879, 6.243], [3.92, 1.959, 6.244], [7.841, 5.88, 6.242], [7.841, 1.959, 6.243], [5.88, 5.876, 7.632], [5.881, 1.956, 7.634], [1.959, 5.877, 7.632], [1.959, 1.956, 7.635], [5.88, 7.834, 9.028], [5.88, 3.916, 9.028], [1.96, 3.916, 9.028], [1.96, 7.835, 9.028], [7.84, 7.835, 10.422], [3.918, 3.912, 10.422], [-0.001, 3.912, 10.422], [3.919, 7.835, 10.422], [-0.002, 5.872, 11.809], [3.919, 5.872, 11.809], [-0.002, 1.951, 11.811], [3.919, 1.951, 11.811], [5.879, 5.87, 13.193], [1.958, 1.95, 13.194], [1.958, 5.87, 13.193], [5.879, 1.95, 13.194], [1.964, 3.91, 14.585], [1.966, 7.83, 14.586], [5.884, 7.83, 14.586], [5.886, 3.91, 14.586], [0.004, 7.83, 15.877], [0.005, 3.91, 15.881], [3.924, 3.911, 15.878], [3.924, 7.831, 15.882], [7.836, 1.953, 17.439], [-0.005, 5.875, 17.439], [3.914, 1.956, 17.44], [3.918, 5.874, 17.44], [5.883, 3.942, 17.373], [1.961, 0.028, 17.374], [5.887, 0.013, 17.375], [1.965, 3.936, 17.375], [7.838, 3.915, 19.098], [7.838, 7.835, 19.102], [3.918, 3.915, 19.102], [3.918, 7.836, 19.097], [5.875, 1.964, 19.053], [5.877, 5.884, 19.058], [1.954, 1.967, 19.06], [1.956, 5.888, 19.052], [5.877, 3.919, 20.651], [5.876, 0.0, 20.65], [1.955, 3.924, 20.65], [1.957, 0.001, 20.65], [7.836, 1.96, 20.714], [7.843, 5.877, 20.714], [3.921, 1.957, 20.714], [3.917, 5.881, 20.713], [5.892, 3.926, 23.039], [5.895, -0.0, 23.039], [1.975, 3.92, 23.038], [1.972, 0.006, 23.037], [0.001, 1.96, 23.1], [0.0, 5.882, 23.1], [3.921, 1.962, 23.1], [3.926, 5.881, 23.1], [7.85, 3.921, 24.649], [7.849, 7.842, 24.653], [3.929, 3.921, 24.654], [3.929, 7.842, 24.649], [5.875, 1.96, 24.696], [5.878, 5.881, 24.704], [1.955, 1.961, 24.699], [1.958, 5.882, 24.69]]}, "structure_relaxed_in_r2scan": {"lattice_angstrom": [[7.841, 0.0, 0.0], [0.0, 7.841, 0.0], [1.975, 1.967, 42.365]], "species": ["Cu", "Cu", "Cu", "Cu", "As", "As", "As", "As", "Cu", "Cu", "Cu", "Cu", "As", "As", "As", "As", "Si", "Si", "Si", "Si", "Ge", "Ge", "Ge", "Ge", "Si", "Si", "Si", "Si", "Ge", "Ge", "Ge", "Ge", "Si", "Si", "Si", "Si", "Ge", "Ge", "Ge", "Ge", "Si", "Si", "Si", "Si", "Ge", "Ge", "Ge", "Ge", "Si", "Si", "Si", "Si", "Ge", "Ge", "Ge", "Ge", "Si", "Si", "Si", "Si", "Ge", "Ge", "Ge", "Ge", "Si", "Si", "Si", "Si", "Ge", "Ge", "Ge", "Ge", "Si", "Si", "Si", "Si", "Ge", "Ge", "Ge", "Ge", "Si", "Si", "Si", "Si", "Ge", "Ge", "Ge", "Ge", "Si", "Si", "Si", "Si", "As", "As", "As", "As", "Cu", "Cu", "Cu", "Cu", "As", "As", "As", "As", "Cu", "Cu", "Cu", "Cu", "Cu", "Cu", "Cu", "Cu", "Cu", "Cu", "Cu", "Cu", "As", "As", "As", "As", "Cu", "Cu", "Cu", "Cu", "Cu", "Cu", "Cu", "Cu", "As", "As", "As", "As", "Cu", "Cu", "Cu", "Cu", "Cu", "Cu", "Cu", "Cu"], "cartesian_positions_angstrom": [[5.636, 3.929, -15.942], [1.703, 3.927, -15.939], [1.71, 7.848, -15.942], [5.623, 7.849, -15.941], [3.942, 1.961, -16.025], [3.943, 5.881, -16.025], [7.863, 5.878, -16.024], [7.864, 1.958, -16.025], [2.035, 1.966, -14.459], [5.953, 5.887, -14.459], [5.954, 1.966, -14.459], [2.035, 5.887, -14.459], [5.906, 7.847, -13.222], [1.986, 7.846, -13.222], [1.985, 3.925, -13.222], [5.906, 3.926, -13.222], [7.866, 7.846, -11.826], [7.866, 3.925, -11.825], [3.945, 3.925, -11.825], [3.946, 7.846, -11.824], [7.856, 5.885, -10.436], [3.935, 5.884, -10.435], [3.935, 1.964, -10.435], [7.856, 1.964, -10.436], [1.972, 5.883, -9.04], [1.972, 1.963, -9.04], [5.894, 5.884, -9.04], [5.894, 1.963, -9.04], [5.888, 3.923, -7.644], [1.968, 3.923, -7.643], [1.967, 7.843, -7.644], [5.888, 7.843, -7.643], [3.926, 3.921, -6.248], [3.926, 0.0, -6.248], [0.005, 3.921, -6.248], [0.006, 0.0, -6.248], [3.921, 5.881, -4.852], [3.921, 1.96, -4.852], [0.0, 5.881, -4.852], [0.0, 1.96, -4.852], [5.881, 1.96, -3.465], [5.881, 5.881, -3.465], [1.96, 1.96, -3.465], [1.96, 5.881, -3.465], [5.881, 3.921, -2.079], [5.881, 0.0, -2.079], [1.96, 3.921, -2.079], [1.96, 0.0, -2.079], [0.0, 0.0, -0.693], [0.0, 3.921, -0.693], [3.921, 0.0, -0.693], [3.921, 3.921, -0.693], [0.0, 1.96, 0.693], [0.0, 5.881, 0.693], [3.921, 1.96, 0.693], [3.921, 5.881, 0.693], [1.96, 5.881, 2.079], [1.96, 1.96, 2.079], [5.881, 5.881, 2.079], [5.881, 1.96, 2.079], [1.96, 0.0, 3.465], [1.96, 3.921, 3.465], [5.881, 0.0, 3.465], [5.881, 3.921, 3.465], [3.921, 3.921, 4.852], [3.921, 0.0, 4.852], [7.841, 3.921, 4.852], [7.841, 0.0, 4.852], [3.92, 5.879, 6.246], [3.92, 1.959, 6.246], [7.841, 5.879, 6.246], [7.841, 1.958, 6.246], [5.88, 5.873, 7.64], [5.88, 1.952, 7.64], [1.959, 5.873, 7.641], [1.959, 1.952, 7.641], [5.879, 7.831, 9.035], [5.879, 3.91, 9.035], [1.958, 3.91, 9.036], [1.959, 7.831, 9.036], [7.838, 7.824, 10.431], [3.919, 3.903, 10.431], [-0.003, 3.903, 10.431], [3.918, 7.824, 10.431], [-0.002, 5.861, 11.825], [3.918, 5.861, 11.825], [-0.003, 1.94, 11.825], [3.918, 1.94, 11.825], [5.878, 5.85, 13.214], [1.957, 1.93, 13.214], [1.958, 5.851, 13.214], [5.878, 1.93, 13.214], [1.957, 3.889, 14.61], [1.958, 7.81, 14.61], [5.878, 7.81, 14.61], [5.878, 3.89, 14.61], [-0.003, 7.762, 15.846], [-0.004, 3.843, 15.847], [3.916, 3.842, 15.847], [3.916, 7.764, 15.847], [7.847, 1.931, 17.412], [0.002, 5.851, 17.413], [3.926, 1.93, 17.413], [3.923, 5.851, 17.412], [5.874, 4.155, 17.328], [1.954, 0.24, 17.331], [5.875, 0.217, 17.332], [1.953, 4.144, 17.335], [7.822, 3.863, 19.06], [7.822, 7.784, 19.059], [3.905, 3.863, 19.058], [3.904, 7.784, 19.059], [5.897, 2.058, 19.038], [5.893, 5.976, 19.052], [1.975, 2.065, 19.054], [1.973, 5.988, 19.039], [5.862, 3.966, 20.664], [5.864, 0.049, 20.665], [1.943, 3.981, 20.664], [1.942, 0.056, 20.662], [7.877, 1.871, 20.696], [7.892, 5.794, 20.695], [3.978, 1.872, 20.696], [3.955, 5.79, 20.696], [5.985, 3.9, 23.059], [5.984, -0.035, 23.06], [2.061, 3.88, 23.059], [2.064, -0.029, 23.057], [-0.055, 1.982, 23.09], [-0.052, 5.901, 23.089], [3.862, 1.978, 23.089], [3.871, 5.9, 23.09], [7.908, 3.94, 24.697], [7.909, 7.859, 24.696], [3.987, 3.939, 24.696], [3.987, 7.859, 24.697], [5.776, 1.956, 24.699], [5.779, 5.876, 24.709], [1.855, 1.951, 24.707], [1.861, 5.872, 24.698]]}}, {"contact_face": "(110)", "contact_strains_percent": [3.7, -5.5], "area_angstrom2": 61.5, "formula": "As24Cu42Ge36Si40", "electron_barrier_eV": 0.42, "hole_barrier_eV": 0.61, "interface_energy_J_per_m2": 0.13, "k_mesh": [4, 4, 1], "largest_force_eV_per_angstrom": 0.058, "relaxation_settled": true, "thickest_mixed_layer_angstrom": 0.0, "contact_atoms": 66, "contact_atoms_over_3.6_angstrom_from_the_semiconductors": 58, "structure_from_the_learned_potential": {"lattice_angstrom": [[7.841, 0.0, 0.0], [0.0, 7.841, 0.0], [1.983, -1.996, 42.477]], "species": ["Cu", "Cu", "Cu", "Cu", "Cu", "Cu", "Cu", "Cu", "As", "As", "As", "As", "Cu", "Cu", "Cu", "Cu", "As", "As", "As", "As", "Si", "Si", "Si", "Si", "Ge", "Ge", "Ge", "Ge", "Si", "Si", "Si", "Si", "Ge", "Ge", "Ge", "Ge", "Si", "Si", "Si", "Si", "Ge", "Ge", "Ge", "Ge", "Si", "Si", "Si", "Si", "Ge", "Ge", "Ge", "Ge", "Si", "Si", "Si", "Si", "Ge", "Ge", "Ge", "Ge", "Si", "Si", "Si", "Si", "Ge", "Ge", "Ge", "Ge", "Si", "Si", "Si", "Si", "Ge", "Ge", "Ge", "Ge", "Si", "Si", "Si", "Si", "Ge", "Ge", "Ge", "Ge", "Si", "Si", "Si", "Si", "Ge", "Ge", "Ge", "Ge", "Si", "Si", "Si", "Si", "As", "As", "As", "As", "Cu", "Cu", "Cu", "Cu", "As", "As", "Cu", "As", "As", "Cu", "Cu", "Cu", "Cu", "Cu", "Cu", "Cu", "Cu", "Cu", "As", "As", "As", "As", "Cu", "Cu", "Cu", "Cu", "Cu", "Cu", "Cu", "Cu", "As", "As", "As", "As", "Cu", "Cu", "Cu", "Cu", "Cu", "Cu", "Cu", "Cu"], "cartesian_positions_angstrom": [[1.961, 1.968, -17.418], [5.879, 5.885, -17.416], [3.916, 7.827, -17.395], [7.814, 3.916, -17.389], [1.76, 7.753, -15.922], [2.124, 4.029, -15.924], [6.064, 0.105, -15.921], [5.654, 3.838, -15.909], [7.77, 1.914, -16.004], [0.073, 5.924, -16.005], [3.995, 1.99, -16.006], [3.846, 5.829, -16.002], [1.968, 1.967, -14.54], [5.886, 5.892, -14.536], [1.962, 5.89, -14.328], [5.887, 1.968, -14.33], [1.964, 3.881, -13.148], [5.886, 3.976, -13.148], [1.966, 0.056, -13.145], [5.884, 7.804, -13.145], [3.925, 3.932, -11.768], [7.845, 7.851, -11.762], [7.846, 3.931, -11.762], [3.924, 7.854, -11.757], [7.832, 1.97, -10.378], [3.914, 5.887, -10.377], [3.935, 1.976, -10.377], [0.014, 5.889, -10.38], [5.883, 5.889, -9.015], [1.961, 1.965, -9.015], [5.884, 1.965, -8.997], [1.962, 5.89, -8.997], [5.878, 7.844, -7.613], [1.96, 0.011, -7.612], [5.878, 3.931, -7.617], [1.96, 3.924, -7.616], [3.919, 3.922, -6.232], [3.92, 0.001, -6.231], [-0.002, 3.922, -6.233], [-0.002, 0.001, -6.233], [3.921, 5.881, -4.852], [3.921, 1.96, -4.852], [0.0, 5.881, -4.852], [0.0, 1.96, -4.852], [5.881, 1.96, -3.465], [5.881, 5.881, -3.465], [1.96, 1.96, -3.465], [1.96, 5.881, -3.465], [5.881, 3.921, -2.079], [5.881, 0.0, -2.079], [1.96, 3.921, -2.079], [1.96, 0.0, -2.079], [0.0, 0.0, -0.693], [0.0, 3.921, -0.693], [3.921, 0.0, -0.693], [3.921, 3.921, -0.693], [0.0, 1.96, 0.693], [0.0, 5.881, 0.693], [3.921, 1.96, 0.693], [3.921, 5.881, 0.693], [1.96, 5.881, 2.079], [1.96, 1.96, 2.079], [5.881, 5.881, 2.079], [5.881, 1.96, 2.079], [1.96, 0.0, 3.465], [1.96, 3.921, 3.465], [5.881, 0.0, 3.465], [5.881, 3.921, 3.465], [3.921, 3.921, 4.852], [3.921, 0.0, 4.852], [7.841, 3.921, 4.852], [7.841, 0.0, 4.852], [3.917, 5.878, 6.239], [3.918, 1.959, 6.242], [7.841, 5.88, 6.241], [7.84, 1.957, 6.246], [1.961, 1.957, 7.638], [5.877, 1.958, 7.636], [1.959, 5.879, 7.628], [5.878, 5.878, 7.623], [1.96, 7.832, 9.034], [5.886, 3.922, 9.028], [1.954, 3.92, 9.032], [5.877, 7.83, 9.027], [3.92, 3.905, 10.41], [-0.006, 7.838, 10.416], [7.837, 3.906, 10.431], [3.922, 7.838, 10.427], [3.92, 1.958, 11.811], [0.005, 5.879, 11.802], [7.839, 1.941, 11.815], [3.914, 5.86, 11.8], [1.961, 1.963, 13.19], [5.88, 5.884, 13.18], [5.878, 1.946, 13.198], [1.959, 5.864, 13.198], [2.004, 7.835, 14.579], [5.924, 3.918, 14.576], [5.848, 7.824, 14.576], [1.927, 3.905, 14.58], [7.809, 7.853, 15.798], [3.89, 3.934, 15.797], [3.964, 7.825, 15.959], [0.041, 3.901, 15.959], [0.061, 5.925, 17.342], [3.985, 2.009, 17.34], [1.902, 7.601, 17.255], [3.838, 5.774, 17.372], [7.759, 1.853, 17.37], [5.821, 3.696, 17.262], [1.977, 1.961, 18.659], [0.149, 3.906, 18.635], [4.065, 7.832, 18.636], [5.895, 5.892, 18.662], [5.893, 1.886, 19.017], [1.971, 5.804, 19.02], [3.922, 3.889, 19.046], [7.842, 7.808, 19.042], [2.086, 0.053, 20.514], [6.006, 3.976, 20.514], [1.889, 3.779, 20.485], [5.808, 7.704, 20.483], [0.17, 2.106, 20.513], [4.092, 6.028, 20.514], [3.769, 1.746, 20.526], [7.69, 5.665, 20.526], [3.948, 3.89, 21.859], [7.868, 7.81, 21.859], [1.978, 5.84, 21.863], [5.897, 1.919, 21.863], [0.11, 2.025, 23.236], [4.036, 5.945, 23.232], [7.768, 5.746, 23.229], [3.842, 1.828, 23.228], [6.078, 4.056, 23.183], [2.155, 0.138, 23.187], [1.815, 3.708, 23.193], [5.737, 7.629, 23.194], [1.979, 5.846, 24.708], [5.89, 1.921, 24.71], [7.86, 7.809, 24.676], [3.94, 3.887, 24.671]]}, "structure_relaxed_in_r2scan": {"lattice_angstrom": [[7.841, 0.0, 0.0], [0.0, 7.841, 0.0], [1.987, -1.992, 42.458]], "species": ["Cu", "Cu", "Cu", "Cu", "Cu", "Cu", "Cu", "Cu", "As", "As", "As", "As", "Cu", "Cu", "Cu", "Cu", "As", "As", "As", "As", "Si", "Si", "Si", "Si", "Ge", "Ge", "Ge", "Ge", "Si", "Si", "Si", "Si", "Ge", "Ge", "Ge", "Ge", "Si", "Si", "Si", "Si", "Ge", "Ge", "Ge", "Ge", "Si", "Si", "Si", "Si", "Ge", "Ge", "Ge", "Ge", "Si", "Si", "Si", "Si", "Ge", "Ge", "Ge", "Ge", "Si", "Si", "Si", "Si", "Ge", "Ge", "Ge", "Ge", "Si", "Si", "Si", "Si", "Ge", "Ge", "Ge", "Ge", "Si", "Si", "Si", "Si", "Ge", "Ge", "Ge", "Ge", "Si", "Si", "Si", "Si", "Ge", "Ge", "Ge", "Ge", "Si", "Si", "Si", "Si", "As", "As", "As", "As", "Cu", "Cu", "Cu", "Cu", "As", "As", "Cu", "As", "As", "Cu", "Cu", "Cu", "Cu", "Cu", "Cu", "Cu", "Cu", "Cu", "As", "As", "As", "As", "Cu", "Cu", "Cu", "Cu", "Cu", "Cu", "Cu", "Cu", "As", "As", "As", "As", "Cu", "Cu", "Cu", "Cu", "Cu", "Cu", "Cu", "Cu"], "cartesian_positions_angstrom": [[1.969, 1.972, -17.392], [5.888, 5.891, -17.392], [3.902, 7.832, -17.459], [7.813, 3.918, -17.458], [1.726, 7.727, -15.947], [2.125, 4.054, -15.947], [6.062, 0.131, -15.946], [5.628, 3.81, -15.941], [7.751, 1.949, -15.999], [0.097, 5.873, -15.978], [4.016, 1.946, -15.977], [3.825, 5.864, -16.0], [1.966, 1.965, -14.583], [5.885, 5.887, -14.584], [1.972, 5.89, -14.305], [5.896, 1.97, -14.308], [1.959, 3.865, -13.194], [5.886, 3.989, -13.192], [1.966, 0.068, -13.191], [5.879, 7.787, -13.194], [3.922, 3.927, -11.799], [7.842, 7.848, -11.799], [7.844, 3.929, -11.79], [3.923, 7.85, -11.791], [7.83, 1.965, -10.412], [3.91, 5.886, -10.413], [3.935, 1.969, -10.411], [0.014, 5.89, -10.411], [5.882, 5.885, -9.032], [1.961, 1.965, -9.032], [5.883, 1.965, -9.01], [1.962, 5.885, -9.01], [5.881, 7.84, -7.631], [1.961, 0.009, -7.631], [5.882, 3.93, -7.63], [1.96, 3.92, -7.63], [3.921, 3.921, -6.242], [3.921, 0.001, -6.241], [0.0, 3.922, -6.24], [0.0, 0.001, -6.242], [3.921, 5.881, -4.852], [3.921, 1.96, -4.852], [0.0, 5.881, -4.852], [0.0, 1.96, -4.852], [5.881, 1.96, -3.465], [5.881, 5.881, -3.465], [1.96, 1.96, -3.465], [1.96, 5.881, -3.465], [5.881, 3.921, -2.079], [5.881, 0.0, -2.079], [1.96, 3.921, -2.079], [1.96, 0.0, -2.079], [0.0, 0.0, -0.693], [0.0, 3.921, -0.693], [3.921, 0.0, -0.693], [3.921, 3.921, -0.693], [0.0, 1.96, 0.693], [0.0, 5.881, 0.693], [3.921, 1.96, 0.693], [3.921, 5.881, 0.693], [1.96, 5.881, 2.079], [1.96, 1.96, 2.079], [5.881, 5.881, 2.079], [5.881, 1.96, 2.079], [1.96, 0.0, 3.465], [1.96, 3.921, 3.465], [5.881, 0.0, 3.465], [5.881, 3.921, 3.465], [3.921, 3.921, 4.852], [3.921, 0.0, 4.852], [7.841, 3.921, 4.852], [7.841, 0.0, 4.852], [3.92, 5.879, 6.247], [3.921, 1.96, 6.247], [7.842, 5.881, 6.246], [7.841, 1.959, 6.247], [1.961, 1.958, 7.64], [5.881, 1.958, 7.643], [1.96, 5.879, 7.642], [5.881, 5.878, 7.641], [1.964, 7.839, 9.037], [5.885, 3.919, 9.038], [1.957, 3.917, 9.036], [5.877, 7.837, 9.036], [3.919, 3.916, 10.427], [-0.001, 7.837, 10.426], [7.843, 3.915, 10.443], [3.922, 7.837, 10.443], [3.923, 1.964, 11.832], [0.003, 5.886, 11.83], [7.838, 1.945, 11.832], [3.917, 5.866, 11.832], [1.96, 1.968, 13.218], [5.881, 5.89, 13.216], [5.88, 1.943, 13.231], [1.959, 5.865, 13.231], [2.017, 7.843, 14.625], [5.938, 3.923, 14.621], [5.84, 7.828, 14.632], [1.916, 3.908, 14.631], [7.82, 7.844, 15.78], [3.9, 3.923, 15.764], [3.962, 7.823, 16.008], [0.038, 3.903, 16.005], [0.009, 5.953, 17.322], [3.923, 2.04, 17.319], [1.884, 7.596, 17.292], [3.854, 5.76, 17.341], [7.771, 1.85, 17.34], [5.796, 3.686, 17.285], [1.964, 1.971, 18.715], [0.188, 3.916, 18.602], [4.122, 7.838, 18.599], [5.886, 5.892, 18.715], [5.891, 1.847, 18.994], [1.978, 5.751, 18.994], [3.931, 3.898, 19.063], [7.83, 7.825, 19.038], [2.068, 0.021, 20.436], [6.0, 3.951, 20.455], [1.915, 3.777, 20.498], [5.831, 7.707, 20.493], [0.134, 2.179, 20.512], [4.06, 6.099, 20.516], [3.758, 1.708, 20.535], [7.688, 5.636, 20.524], [3.975, 3.902, 21.848], [7.894, 7.823, 21.843], [1.967, 5.84, 21.861], [5.891, 1.912, 21.864], [0.108, 2.029, 23.205], [4.029, 5.954, 23.196], [7.765, 5.75, 23.199], [3.84, 1.826, 23.192], [6.123, 4.033, 23.159], [2.196, 0.113, 23.166], [1.798, 3.707, 23.15], [5.725, 7.626, 23.16], [1.972, 5.833, 24.672], [5.882, 1.913, 24.673], [7.871, 7.814, 24.626], [3.95, 3.894, 24.616]]}}], "run_times": ["structure search with the learned potential PET-MAD, 5 runs (139 to 191 atoms): 657 to 1,250 s each on 16 vCPUs (AMD EPYC).", "r²SCAN relaxation in our DFT code, 2 runs (140 to 142 atoms): 132 to 146 s each on 16 vCPUs (AMD EPYC).", "r²SCAN single point in our DFT code (140 atoms): 5,920 s on 16 vCPUs (Intel Xeon).", "r²SCAN single point in our DFT code (142 atoms): 253 s on 16 vCPUs (AMD EPYC)."]}